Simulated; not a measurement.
{"formula": "Co5Ga", "space_group": "C2/m", "property": "Bader charges", "method": {"name": "r²SCAN, with Bader's analysis of the density", "program": "our DFT code", "known_error": "In our tests on over 100 crystals, our DFT code's and VASP's mean charges of an element differed by 0.01 e in the median, and by about 0.3 e at most, in perchlorates, where our DFT code's match a calculation with all the electrons."}, "notes": ["A Bader charge is not an oxidation state: in a salt it's usually smaller, and in an alloy it also counts how the atoms share the space.", "Our own script averages the atoms' charges, and gives any maximum of the density on a bond between two like atoms of a non-metal or metalloid to those atoms.", "Electrons between the atoms, as in an electride, count as an atom's unless the density has a maximum there.", "The remaining notes are on the crystal's structure and ground state.", "r²SCAN puts the magnetic metals Cr, Fe and Co too low in energy beside many of their compounds, so one that has been made can seem unstable, most of all where that element is among its competing phases.", "r²SCAN can give a metal moments that are too large, or that the real one lacks, and can choose the wrong order."], "structure": {"cell": {"a": 4.374, "b": 7.557, "c": 4.357, "beta": 109.63}, "sites": [["Co", "2a", 0, 0, 0], ["Co", "4g", 0, 0.3301, 0], ["Co", "4h", 0, 0.1665, 0.5], ["Ga", "2d", 0, 0.5, 0.5]], "relaxed_in": "r²SCAN", "starting_structure": "a calculated one from the Alexandria database"}, "values": {"mean_charges_e": {"Co": -0.04, "Ga": 0.19}, "mean_basin_volumes_Å3": {"Co": 11.2, "Ga": 11.7}}, "ground_state": {"method": "r²SCAN", "program": "our DFT code", "energy_above_hull_meV_per_atom": 49, "magnetic_order": "ferromagnetic"}, "notes_on_the_results": {"notes": ["The remaining notes are on the crystal's structure and ground state.", "Another structure of this formula, one from Alexandria in space group C2/m too but with its atoms arranged differently, lies 8 meV per atom below the crystal."]}, "run_times": {"this_property": ["Our DFT code, r²SCAN single point with Bader charges (6 atoms, 1,452 k-points, spin-polarised): 4.2 min on 16 vCPUs (AMD EPYC)."]}}